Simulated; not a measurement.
{"material": "amorphous Si₄₄Ta₂₉Mg₂₇ oxide", "family": "silicate, aluminate and oxynitride glasses", "design": {"Al": 0, "Mg": 27, "Sr": 0, "La": 0, "Y": 0, "Sc": 0, "Ta": 29, "Ti": 0, "nitrogen": 0}, "nominal_atomic_percent": {"Si": 15.3, "Ta": 10.09, "Mg": 9.39, "O": 65.22}, "method": "A learned potential (a NEP fitted to r²SCAN) cooled 16 melts of about 398 atoms from 3719 K at 7 K/ps in LAMMPS. Anions were kept from pairing in the melts, and any percentage of N in the name is of the anions. The densities and neighbours are the potential's, at 300 K, over the 16 that stayed amorphous. The mean coordination counts the anions around a cation, which lie within 2.7 Å of Mg, 2.1 Å of Si and 2.6 Å of Ta. The neighbours are counted in the same way. The rest are means over small cells, which the potential quenched faster. r²SCAN in the DFT code relaxed the atoms without spin, in a cell whose volume the potential had set, and HSE06 was run on the result. A gap lies between a cell's highest filled and lowest empty levels at Γ, so tail and defect states count. The formation energy is from the elements' crystals and O₂ and N₂ molecules, with no correction. The quench is many orders of magnitude faster than any real melt's, and the glass has no hydrogen or pores, so a deposited film may be denser or lighter. This composition may crystallise or unmix when it is really melted.", "check_against_measurements": {"summary": "This method's density was compared with 56 measurements on bulk silicate, aluminate and oxynitride glasses, of which 23 were new after the potential's last refit. It was 4% low on average and 11% low at worst, in the only glass with Ta, and a change between two glasses was off by 3.7% (root mean square). Only one glass had Ti, and every one with nitrogen also had Mg, Sr, Sc, Y or La. The number density is the same quantity over the known mean mass, so it has the same errors. No deposited film was compared, and nor was any gap, formation energy or coordination number.", "properties": {"density": {"bar": "met", "least_change_taken_as_resolved": "8%"}, "number density": {"bar": "met", "least_change_taken_as_resolved": "8%"}}}, "density_g_per_cm3": {"mean": 4.169, "standard_error": 0.021}, "atoms_per_nm3": {"mean": 71.213, "standard_error": 0.409}, "mean_coordination": {"mean": 4.649, "standard_error": 0.011}, "formation_energy_ev_per_atom": {"mean": -2.921, "standard_error": 0.008}, "r2scan_gap_ev": {"mean": 3.707, "standard_error": 0.099}, "hse06_gap_ev": {"mean": 4.868, "standard_error": 0.094}, "each_glass_density_g_per_cm3": [4.264, 4.114, 4.105, 4.201, 4.184, 4.135, 4.147, 4.259, 4.229, 4.037, 4.275, 4.261, 4.194, 4.153, 3.976, 4.171], "neighbours": {"Mg": {"O": {"number": 4.86, "distance_angstrom": 2.092}}, "Si": {"O": {"number": 4.004, "distance_angstrom": 1.63}}, "Ta": {"O": {"number": 5.433, "distance_angstrom": 1.98}}}, "small_cells": {"asked": 6, "relaxed": 6, "with_hse06": 6, "whose_relaxation_ended_early": 0, "with_crystalline_order": 0}, "run_times": ["a learned potential's quench at 7 K/ps in LAMMPS, 4 melts to a run, 4 runs (397 to 399 atoms): 3,534 to 4,648 s each on 4 vCPUs (AMD EPYC).", "a learned potential's quench of 6 small cells in LAMMPS (80 atoms): 268 s on 4 vCPUs (AMD EPYC).", "r²SCAN relaxation, 6 runs (78 to 80 atoms): 56 to 125 s each on 16 vCPUs (Intel Xeon).", "r²SCAN single point, 6 runs (78 to 80 atoms): 6 to 19 s each on 16 vCPUs (AMD EPYC, Intel Xeon).", "HSE06 single point, 6 runs (78 to 80 atoms): 11 to 40 s each on 16 vCPUs (AMD EPYC, Intel Xeon)."]}